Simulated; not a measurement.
{"formula": "K3Na3MnI8", "space_group": "R-3m", "property": "Bader charges", "method": {"name": "r²SCAN+U+rVV10 (U = 1.7 eV on Mn), with Bader's analysis of the density", "program": "our DFT code", "known_error": "In our tests on over 100 crystals, our DFT code's and VASP's mean charges of an element differed by 0.01 e in the median, and by about 0.3 e at most, in perchlorates, where our DFT code's match a calculation with all the electrons."}, "notes": ["Sites are numbered by element in the order of the structure's list, and are given only where an element's atoms differ by 0.05 e or more.", "A Bader charge is not an oxidation state: in a salt it's usually smaller, and in an alloy it also counts how the atoms share the space.", "Our own script averages the atoms' charges, and gives any maximum of the density on a bond between two like atoms of a non-metal or metalloid to those atoms.", "The values leave out spin–orbit coupling.", "The remaining notes are on the crystal's structure and ground state.", "In our tests on five chlorides and bromides, the gap in r²SCAN with a U was up to 1.5 eV too narrow.", "r²SCAN+U+rVV10 can choose the wrong magnetic order, or give one to a crystal that really has none."], "caution": "The crystal's structure or ground state is in some doubt; see the notes after the results.", "values": {"mean_charges_e": {"K": 0.82, "Na": 0.87, "Mn": 1.24, "I": -0.79}, "charges_of_unlike_sites_e": {"I1": -0.84, "I2": -0.77}, "mean_basin_volumes_Å3": {"K": 22.5, "Na": 10.3, "Mn": 14.3, "I": 55.3}}, "structure": {"cell": {"a": 9.167, "c": 23.974}, "sites": [["K", "9d", 0.5, 0, 0.5], ["Na", "9e", 0.5, 0, 0], ["Mn", "3a", 0, 0, 0], ["I", "6c", 0, 0, 0.2585], ["I", "18h", 0.155, 0.845, 0.0697]], "relaxed_in": "r²SCAN+U+rVV10 (U = 1.7 eV on Mn)", "starting_structure": "a calculated one from the Alexandria database"}, "ground_state": {"method": "r²SCAN+U+rVV10", "program": "our DFT code", "energy_above_hull_meV_per_atom": 24, "magnetic_order": "antiferromagnetic", "kind_of_order_is_decided_in_this_method": false}, "notes_on_the_results": {"notes": ["The basins leave out 5% of the cell, where the density is under 0.001 electrons per bohr³.", "The remaining notes are on the crystal's structure and ground state.", "The magnetic order is undecided, since the lowest states are too close to rank with confidence. The spins lie 9.2 Å or more apart and hardly couple, so they would be paramagnetic at all but the lowest temperatures.", "The gap depends on the order: in r²SCAN+U+rVV10 and on the same k-points, another state, with a net moment of 5.0 μB per formula unit, has a gap that is 0.24 eV narrower."]}, "run_times": {"this_property": ["Our DFT code, r²SCAN+U+rVV10 single point with Bader charges (30 atoms, 32 k-points, spin-polarised): 2.9 min on 16 vCPUs (Intel Xeon)."]}}